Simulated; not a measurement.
{"series": "Mo at charge +6 in amorphous films", "what_changes": "the film", "about": "These values are gathered from the members' own records, and the series may have further members that aren't given here. A pair of members is compared in the methods that have both. The methods disagree on it if two put it in opposite orders, each by more than any stated margin, and it's otherwise too close to tell if one is within that margin. Signs are counted likewise. A percentage is null where the mean size is within the margin. Agreement between methods doesn't show that they're right.", "quantities": [{"quantity": "the barrier to moving 10 Å from the lowest site, in eV", "methods_and_checks": ["Plane-wave PAW DFT, at Γ, as means over one to four periodic amorphous cells. The cells were quenched by a learned potential, or built by bond switching with an assumed chemistry and annealed by one, and then relaxed by DFT. r²SCAN found the structures. The other methods are single points at its lowest sites and its one or two highest tops, and may themselves prefer others. DD-PBE0 is PBE0 with 1/ε∞ of exact exchange. The guest is one added atom, and a charge is the whole cell's. The barriers missed their check, as singly charged ions' barriers in SiO₂ and As₂Se₃ were about a quarter too low, and most other films and charges are unchecked. Cells scatter by about 20%, and barriers over 2.8 eV are usually too high, as lower chains are missed."], "members": [{"member": "amorphous In₂O₃", "note": "r²SCAN's cells give 5.22 and 5.66. Some have doubts on their state or path.", "r²SCAN": 5.44, "r²SCAN+rVV10": 5.46, "PBEsol": 4.97, "HSE06": 5.27, "DD-PBE0": 5.28}, {"member": "amorphous Nb₂O₅", "note": "r²SCAN's cells give 4.07 and 5.04. Some have doubts on their state or path.", "r²SCAN": 4.55, "r²SCAN+rVV10": 4.53, "PBEsol": 4.13, "HSE06": 4.76, "DD-PBE0": 4.72}, {"member": "amorphous Ta₃N₅", "note": "r²SCAN's cells give 5.48 and 5.46. Some have doubts on their state or path.", "r²SCAN": 5.47, "r²SCAN+rVV10": 5.45, "PBEsol": 4.93, "HSE06": 5.69, "DD-PBE0": 5.35}, {"member": "amorphous TiO₂", "note": "r²SCAN's cells give 4.75, 3.64 and 4.27. Some have doubts on their state or path.", "r²SCAN": 4.22, "r²SCAN+rVV10": 4.2, "PBEsol": 3.76, "HSE06": 4.33, "DD-PBE0": 4.25}, {"member": "amorphous WO₃", "note": "r²SCAN's cells give 3.29 and 3.14. Some have doubts on their state or path.", "r²SCAN": 3.21, "r²SCAN+rVV10": 3.29, "PBEsol": 3.18, "HSE06": 3.14, "DD-PBE0": 3.2}], "agreement": {"margin": 0.15, "all methods": {"on_each_member's_sign": {"agree": 5, "disagree": 0}, "on_each_pair's_order": {"agree": 9, "disagree": 0, "too_close_to_tell": 1}}, "r²SCAN+rVV10 against r²SCAN": {"on_each_member's_sign": {"agree": 5, "disagree": 0}, "on_each_pair's_order": {"agree": 9, "disagree": 0, "too_close_to_tell": 1}, "mean_difference": 0.008, "mean_absolute_difference_as_percent_of_the_mean_size": 0.7, "mean_absolute_difference_in_changes_between_members_as_percent_of_their_mean_size": 4.2}, "PBEsol against r²SCAN": {"on_each_member's_sign": {"agree": 5, "disagree": 0}, "on_each_pair's_order": {"agree": 9, "disagree": 0, "too_close_to_tell": 1}, "mean_difference": -0.384, "mean_absolute_difference_as_percent_of_the_mean_size": 8.4, "mean_absolute_difference_in_changes_between_members_as_percent_of_their_mean_size": 18.6}, "HSE06 against r²SCAN": {"on_each_member's_sign": {"agree": 5, "disagree": 0}, "on_each_pair's_order": {"agree": 9, "disagree": 0, "too_close_to_tell": 1}, "mean_difference": 0.06, "mean_absolute_difference_as_percent_of_the_mean_size": 3.4, "mean_absolute_difference_in_changes_between_members_as_percent_of_their_mean_size": 18.5}, "DD-PBE0 against r²SCAN": {"on_each_member's_sign": {"agree": 5, "disagree": 0}, "on_each_pair's_order": {"agree": 9, "disagree": 0, "too_close_to_tell": 1}, "mean_difference": -0.018, "mean_absolute_difference_as_percent_of_the_mean_size": 2.1, "mean_absolute_difference_in_changes_between_members_as_percent_of_their_mean_size": 14.1}}}]}